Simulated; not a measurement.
{"formula": "Sr2NiTeO6", "space_group": "C2/m", "property": "pair of antisites", "of": {"defect": "Ni and Sr on each other's sites", "ends_as": "another defect, in which an exchanged atom lies far from the site that it was given", "charge": 0}, "method": {"name": "r²SCAN+U (U = 2.4 eV on Ni) supercell, relaxed in a fixed cell", "program": "dft", "known_error": "It wasn't checked against measurement; in our tests larger cells changed it by up to 0.52 eV, and may change it by more where the two atoms aren't neighbours or leave their sites."}, "notes": ["Two nearby atoms of unlike elements, from among Ni, Sr and Te, were exchanged in an antiferromagnetic supercell of 80 atoms that repeats every 11.2 Å, and all atoms were relaxed in the fixed cell.", "Only the neutral defect was calculated, though in a crystal with a gap a charged one may cost less.", "The values leave out spin–orbit coupling.", "The remaining notes are on the crystal's structure and ground state.", "In our tests on oxides of divalent Mn or Ni, the gap in r²SCAN with a U was mostly too narrow, by up to 1.8 eV.", "r²SCAN+U can choose the wrong magnetic order, or give one to a crystal that really has none."], "caution": "Some of these results are doubtful; see the notes after them.", "values": {"energy_to_exchange_two_nearby_atoms_eV": 3.54}, "structure": {"cell": {"a": 9.681, "b": 5.584, "c": 5.649, "beta": 125.54}, "sites": [["Sr", "4i", 0.2503, 0, 0.7475], ["Ni", "2a", 0, 0, 0], ["Te", "2d", 0, 0.5, 0.5], ["O", "4i", 0.2595, 0, 0.2026], ["O", "8j", 0.0302, 0.2581, 0.2915]], "relaxed_in": "r²SCAN+U (U = 2.4 eV on Ni)", "starting_structure": "a calculated one from the Materials Project"}, "ground_state": {"method": "r²SCAN+U", "program": "dft", "energy_above_hull_meV_per_atom": 0, "magnetic_order": "antiferromagnetic"}, "notes_on_the_results": {"notes": ["The cheapest pair is Ni–Sr (3.42 Å), whose exchange takes 3.54 eV.", "The exchanged Ni ends 1.1 Å from the site that it was given, so the energy is that of what the swap turns into, and not of a plain pair of antisites. The distances that shorten by 0.4 Å or more, to under 3.6 Å, are 1 Ni–Sr from 3.95 to 3.32 Å, 1 Ni–Te from 3.42 to 2.75 Å, 3 Ni–O from 2.63 to 2.04 Å, 1 Ni–Ni from 3.44 to 2.64 Å, 1 Ni–Sr from 3.95 to 3.45 Å, 1 Ni–O from 3.13 to 2.09 Å and 6 more, which may include new bonds. One Ni atom moves by 1.1 Å.", "The exchanged atoms' moments: Ni +1.7 μB, against +1.7 on its own site. Each is counted in a sphere whose size follows the atom's shortest bond, so part of a change can come from that. The crystal's gap in r²SCAN+U is 2.96 eV, and the swap leaves no level deep in it, and no free electrons or holes.", "With a U, electrons can settle in several states. Those beside the swap weren't fully searched, and no start moved an electron between atoms, so a lower state may have been missed.", "The swap is set against the supercell relaxed without it, which lies 0.02 eV under the undistorted crystal. One Sr lies 6.5 Å away, about as far as the supercell reaches, yet its bond to one O, which is 4.6 Å from the defect, goes from 2.62 to 2.49 Å. So the distortion may be that of the defect and its copies together, and a lone one's may differ. A learned potential (PET-OMat) gave DFT its first guesses. It finds the crystal itself ready to distort, as DFT does, so it didn't look for other minima, and one may be lower. Also relaxed: Ni–Sr (3.44 Å), 0.26 eV higher; Ni–Sr (3.45 Å), 0.35 eV higher. Further pairs were relaxed only with that potential, which puts Ni–Te (3.94 Å), Sr–Te (3.42 Å) and Sr–Te (3.46 Å) higher, though it can misrank them, but can't rule out Ni–Te (3.97 Å)."]}, "run_times": {"this_property": ["The learned potential PET-OMat, relaxations of a supercell with an antisite pair (80 atoms, 7 defect positions): 80 s on 16 vCPUs (AMD EPYC).", "r²SCAN+U relaxation in a fixed cell, 4 runs (80 atoms, 9 k-points, spin-polarised): from 1.8 min (5 steps) to 3.9 min (9 steps) on 16 vCPUs (Intel Xeon), summing to 9.4 min.", "r²SCAN+U single point, 7 runs (spin-polarised): from 8 s (20 atoms, 36 k-points) to 2.4 min (80 atoms, 16 k-points) on 16 vCPUs, summing to 8.6 min.", "Together these used 5.2 vCPU-hours.", "Its runs, timed or not, include those on the perfect crystal."]}}